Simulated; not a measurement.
{"subject": "Si₃Ge with Te on 12.5% of the Ge sites (1.5×10²¹ cm⁻³)", "series": ["Dopants on 12.5% of the Ge sites of Si₃Ge (1.5×10²¹ cm⁻³)", "Te on Ge in Si₃Ge"], "host": {"name": "Si₃Ge", "space_group": "P-4m2", "conventional_vectors_ang": {"a": [0.0, -3.886, 0.0], "b": [3.886, 0.0, 0.0], "c": [0.0, 0.0, 5.493]}, "about": "Its lattice was relaxed beforehand in our DFT code, with r²SCAN. It's an ordered model of an alloy whose real crystals are usually disordered.", "conduction_edge_at": "M", "valence_edge_at": "Γ"}, "cell": {"about": "One neutral dopant in a periodic cell with the undoped lattice, so the dopants form an ordered array, all of them substitutional, with no pairs, clusters or compensating defects. It doesn't show whether so much can be dissolved, or how much of it would be active in a real sample. In particular, one neutral dopant can't form a negative DX centre by taking another's electron.", "formula": "Ge7Si24Te", "nearest_dopants_apart_ang": 9.5, "vectors_ang": [[0.0, 7.771, 5.493], [7.771, 0.0, -5.493], [0.0, 7.771, -5.493]]}, "structure": {"method": "r²SCAN in VASP 6.6.1 (our patched build), on a k-mesh of 3×3×3, through Γ, with our own optimiser. PBEsol first relaxed 6 starts with no symmetry in a cell of 64 atoms: the dopant on its site, with its neighbours moved out or in, with a bond broken in either of two ways, and shaken. r²SCAN then relaxed the lowest few there, each with the symmetry that it nearly had, and the best once more with no symmetry and a bond stretched. The lowest, and up to three others that might be lower at this concentration, were then relaxed in this cell. A form with less symmetry is taken only if it's lower by about 0.03 eV. In r²SCAN, a dopant whose valence differs from the replaced atom's began with a moment, and unless one is given lost it, or was lower without it. A hybrid's own relaxation, which wasn't run, might trap a carrier that this leaves free.", "known_error": "The search can miss a lower form for a dopant with two or more spare electrons. ", "site": "Ge site, beside 4 Si", "point_group": "-42m", "keeps_the_site's_symmetry": true, "dopant's_move_ang": 0.0, "bonds_ang": ["Si 2.659", "Si 2.659", "Si 2.659", "Si 2.659"], "the_replaced_atom's_bonds_ang": ["Si 2.396", "Si 2.396", "Si 2.396", "Si 2.396"], "atoms_near_the_dopant_ang": ["Te 0.000 0.000 0.000", "Si 0.000 2.150 1.564", "Si -2.150 0.000 -1.564", "Si 2.150 0.000 -1.564", "Si 0.000 -2.150 1.564", "Ge 0.000 3.919 -0.026", "Ge 3.919 0.000 0.026", "Ge 0.000 -3.919 -0.026", "Ge -3.919 0.000 0.026", "Si 1.980 1.947 2.780", "Si -1.947 -1.980 -2.780", "Si 1.947 -1.980 -2.780", "Si -1.947 1.980 -2.780", "Si 1.947 1.980 -2.780", "Si -1.980 -1.947 2.780", "Si 1.980 -1.947 2.780", "Si -1.980 1.947 2.780"]}, "lattice_strain": {"method": "r²SCAN in VASP 6.6.1 (our patched build): the doped cell's stress, less the undoped cell's and corrected for the plane waves' cutoff and the forces left on its atoms, over the host's stiffness. This is the strain that would free the cell, to first order, averaged over the dopant's orientations. It includes the free carriers' own effect. The bands below are at the undoped lattice, and the gap's further change is the undoped host's under this strain, in r²SCAN.", "known_error": "Against measured lattices, for 17 dopants in Si, Ge, diamond, GaAs, GaSb and two oxides, the median error in the strain over the dopants' density was 0.25 Å³, or 9%, with every sign right, which passed our check. In those oxides, Nb's in SrTiO₃ was 1% too large, and Sn's in In₂O₃ 37% too small. It has no layered host. ", "mean_linear_strain_percent": 0.45, "by_axis_percent": {"across c": 0.335, "along c": 0.68}, "linear_strain_over_the_dopants'_density_ang3": 2.99, "gap's_further_change_eV": 0.008}, "bands": {"method": "Each method is a self-consistent run in VASP 6.6.1 (our patched build) on the structure above, with a Gaussian smearing of 0.08 eV and no spin–orbit coupling. Our own script unfolds its orbitals by projecting them on the host's Bloch states. A doped cell's band edge is where most of the weight of the host's edge state has gone, so the dopant's own states may lie in the gap beyond it. Where the dopant splits degenerate states, an edge or valley is the mean of those that fold onto one k-point of the cell. Changes are from the same cell with no dopant, and an edge's own shift is against the mean potential at the cores of the host's atoms beyond the dopant's neighbours. A share on an atom is that of the weight within all the atoms' spheres. Carriers count as free where over half of their orbital (or 35%, if that gives a whole number of them) lies on the host's few states nearest the edge, or nearly all on its nearest dozen, and the edge itself holds some. Two filled orbitals that share one such state evenly count as one. The plane waves reach 330 eV, with the PAW files Ge_GW, Si_GW and Te_GW. The undoped host's Fermi surface for that many carriers comes from fine k-meshes of its primitive cell, in the same method, at 0 K, and gives the rigid bands' values. The unfolded band's shift and slope at 4 pairs of k-points then give the values with the dopant, and those with the same carriers in a uniform background in its place. Those points lie away from the array's Bragg planes, on HSE06's surface for the nearest of 0.5, 1, 2 or 3 carriers in the cell. An ordered array also slows an orbital just by mixing in the host's states that it folds nearby, as a random alloy wouldn't. So the slope is divided by that which the same mixture of up to 14 of the nearest would have in the rigid bands. The Fermi level and the edges keep the array's repulsion between those states, except among nearly level ones, whose mean is taken. The optical mass is ne²/ε₀ωp², with ωp unscreened, so a measured plasma edge lies lower by about √ε∞. It has no enhancement by phonons. None of these functionals has the carriers' dynamical screening, which narrows a real doped crystal's gap, and only the hybrid has part of their exchange. The array folds host states near the conduction edge onto each other, and the dopant's self-consistent potential mixes them. The scattering potential is the root-mean-square matrix element between those that first become nearly level, about 0.20 eV from the edge and 1.14 Å⁻¹ apart, times the cell's volume. Where a second band is nearly level at the same wavevector, the mean includes the element with it too, which may be zero by symmetry. In the Born approximation the rate of scattering between them goes as its square. It isn't a mobility, and says nothing of scattering between other states. It's left out where the dopant mixes them strongly with further levels.", "known_error": "The masses missed our check against measured plasma energies: for 10 pairs of host and dopant, HSE06's median error was 32%, and the meta-GGAs' 19 to 34%. In HSE06, Mo in In₂O₃ got no mass, and counts as a miss. P in Ge was within 1%, Sn in In₂O₃ about 10% too light, C in GaAs 45% too heavy, and Nb in SrTiO₃ 65% too light. Two labs' masses for Al in ZnO themselves differ by a factor of 1.8. The rise of the absorption edge, or of the Fermi level over the valence edge, missed our check: for 10 donors in oxides and GaN, HSE06's was always above the measured one, by a median of 0.24 eV, or 82%, and the meta-GGAs' by 0.23 to 0.29 eV. It had the right order in 39 of the 41 pairs of one lab's samples that differ by over 0.05 eV. The gap's narrowing by carriers missed our check: for Si in β-Ga₂O₃ and Zn in GaAs, HSE06 gave only about 12% of that inferred from measurements, and the meta-GGAs about 5%. In our tests on F in ZnO and Al in Si, a cutoff of 620 eV with finer grids moved the meta-GGAs' change of gap, Fermi level and mass by at most 1%. For Al in 54 atoms of Si, a finer k-mesh moved HSE06's by 3%, 1% and under 1%. The array's shape matters. For 147 dopants in two shapes of cell, scaled to one concentration, r²SCAN's change of gap differed by a median of 0.012 eV (28% of it), and for one in ten by over 0.04 eV, or more than its own size. Between two shapes of cell, for 120 donors and acceptors in r²SCAN, the dopant's effect on the Fermi level differed by a median of 0.006 eV (2% of its depth), and for one in ten by over 0.04 eV (9%). Its effect on the mass differed by under 4% of the mass for nine in ten. ", "HSE06, a screened hybrid": {"k_mesh": "2×2×2, shifted off Γ", "spin": "It was run without spin.", "outcome": "Each dopant gives 2 free electrons to the host's conduction band, or 3.0×10²¹ cm⁻³.", "undoped_gap_eV": 0.905, "gap_change_eV": -0.499, "conduction_edge": {"shift_eV": -0.666, "weight_kept_percent": 78, "on_the_dopant_percent": 12.0, "split_between": [{"shift_eV": -0.666, "weight_percent": 78}, {"shift_eV": 0.206, "weight_percent": 19}]}, "valence_edge": {"shift_eV": -0.167, "weight_kept_percent": 96, "on_the_dopant_percent": 5.2}, "next_valleys": [{"band": "conduction", "at": "0.33 of the way from Γ to Z", "from_the_edge_when_undoped_eV": 0.18, "change_eV": 0.261}], "free_electrons": {"with_the_dopant": {"fermi_level_above_the_conduction_edge_eV": 0.946, "fermi_level_above_the_valence_edge_eV": 1.352, "optical_mass_in_electron_masses": 0.451, "unscreened_plasma_energy_eV": 3.04}, "undoped_in_a_uniform_background": {"gap_change_eV": -0.111, "fermi_level_above_the_conduction_edge_eV": 0.746, "optical_mass_in_electron_masses": 0.421, "unscreened_plasma_energy_eV": 3.14}, "undoped_with_rigid_bands": {"fermi_level_above_the_conduction_edge_eV": 0.723, "optical_mass_in_electron_masses": 0.432, "optical_mass_by_axis": {"across c": 0.413, "along c": 0.478}, "unscreened_plasma_energy_eV": 3.1, "states_at_the_fermi_level_per_eV_cm3": 9.5e+21}}, "band_at_the_fermi_surface": {"slope_over_the_undoped_band's": 0.96, "at_each_pair_of_k_points": [1.06, 1.05, 0.91, 0.88], "with_only_the_seven_nearest_put_down_to_the_array": 0.91, "with_the_array's_own_slowing": 0.75, "weight_kept_percent": 70, "on_the_dopant_percent": 14.0, "mostly_in_its_shell": "s", "on_the_replaced_atom_when_undoped_percent": 4.4}, "scattering_potential_for_electrons_eV_ang3": 180.0, "notes": ["The dopant's effect on the Fermi level's depth is uncertain, as another method's note shows."]}, "r²SCAN, a meta-GGA": {"k_mesh": "6×6×6, shifted off Γ", "spin": "It was run without spin.", "outcome": "Each dopant gives 2 free electrons to the host's conduction band, or 3.0×10²¹ cm⁻³.", "undoped_gap_eV": 0.553, "gap_change_eV": -0.353, "conduction_edge": {"shift_eV": -0.53, "weight_kept_percent": 79, "on_the_dopant_percent": 11.0, "split_between": [{"shift_eV": -0.53, "weight_percent": 79}, {"shift_eV": 0.239, "weight_percent": 18}]}, "valence_edge": {"shift_eV": -0.177, "weight_kept_percent": 95, "on_the_dopant_percent": 5.3}, "next_valleys": [{"band": "conduction", "at": "0.33 of the way from Γ to Z", "from_the_edge_when_undoped_eV": 0.189, "change_eV": 0.216}], "free_electrons": {"with_the_dopant": {"fermi_level_above_the_conduction_edge_eV": 0.881, "fermi_level_above_the_valence_edge_eV": 1.08, "optical_mass_in_electron_masses": 0.484, "unscreened_plasma_energy_eV": 2.93}, "undoped_in_a_uniform_background": {"gap_change_eV": -0.017, "fermi_level_above_the_conduction_edge_eV": 0.711, "optical_mass_in_electron_masses": 0.448, "unscreened_plasma_energy_eV": 3.05}, "undoped_with_rigid_bands": {"fermi_level_above_the_conduction_edge_eV": 0.718, "optical_mass_in_electron_masses": 0.451, "optical_mass_by_axis": {"across c": 0.428, "along c": 0.507}, "unscreened_plasma_energy_eV": 3.03, "states_at_the_fermi_level_per_eV_cm3": 9.8e+21}, "rigid_bands'_change_with_spin_orbit_coupling": {"fermi_level's_depth_eV": 0.0, "optical_mass_percent": 0}}, "band_at_the_fermi_surface": {"slope_over_the_undoped_band's": 0.93, "at_each_pair_of_k_points": [1.01, 1.01, 0.89, 0.87], "with_only_the_seven_nearest_put_down_to_the_array": 0.89, "with_the_array's_own_slowing": 0.76, "weight_kept_percent": 73, "on_the_dopant_percent": 14.0, "mostly_in_its_shell": "s", "on_the_replaced_atom_when_undoped_percent": 4.3}, "scattering_potential_for_electrons_eV_ang3": 150.0, "notes": ["The dopant's effect on the Fermi level's depth is uncertain. Against the uniform background it's +0.17 eV by the sampled k-points, but +0.22 eV by the two cells' own k-meshes, of a depth of 0.88 eV."]}, "TASK, a meta-GGA made for band gaps": {"k_mesh": "6×6×6, shifted off Γ", "spin": "It was run without spin.", "outcome": "Each dopant gives 2 free electrons to the host's conduction band, or 3.0×10²¹ cm⁻³.", "undoped_gap_eV": 0.756, "gap_change_eV": -0.46, "conduction_edge": {"shift_eV": -0.648, "weight_kept_percent": 79, "on_the_dopant_percent": 11.0, "split_between": [{"shift_eV": -0.648, "weight_percent": 79}, {"shift_eV": 0.278, "weight_percent": 17}]}, "valence_edge": {"shift_eV": -0.188, "weight_kept_percent": 96, "on_the_dopant_percent": 5.2}, "next_valleys": [{"band": "conduction", "at": "0.33 of the way from Γ to Z", "from_the_edge_when_undoped_eV": 0.254, "change_eV": 0.225}], "free_electrons": {"with_the_dopant": {"fermi_level_above_the_conduction_edge_eV": 1.003, "fermi_level_above_the_valence_edge_eV": 1.299, "optical_mass_in_electron_masses": 0.474, "unscreened_plasma_energy_eV": 2.96}, "undoped_in_a_uniform_background": {"gap_change_eV": -0.074, "fermi_level_above_the_conduction_edge_eV": 0.822, "optical_mass_in_electron_masses": 0.448, "unscreened_plasma_energy_eV": 3.05}, "undoped_with_rigid_bands": {"fermi_level_above_the_conduction_edge_eV": 0.806, "optical_mass_in_electron_masses": 0.454, "optical_mass_by_axis": {"across c": 0.429, "along c": 0.515}, "unscreened_plasma_energy_eV": 3.02, "states_at_the_fermi_level_per_eV_cm3": 9.1e+21}}, "band_at_the_fermi_surface": {"slope_over_the_undoped_band's": 0.96, "at_each_pair_of_k_points": [1.06, 1.04, 0.92, 0.88], "with_only_the_seven_nearest_put_down_to_the_array": 0.91, "with_the_array's_own_slowing": 0.76, "weight_kept_percent": 70, "on_the_dopant_percent": 14.0, "mostly_in_its_shell": "s", "on_the_replaced_atom_when_undoped_percent": 4.5}, "scattering_potential_for_electrons_eV_ang3": 190.0, "notes": ["The dopant's effect on the Fermi level's depth is uncertain. Against the uniform background it's +0.18 eV by the sampled k-points, but +0.26 eV by the two cells' own k-meshes, of a depth of 1.00 eV."]}, "LAK, a meta-GGA made for gaps and bonding": {"k_mesh": "6×6×6, shifted off Γ", "spin": "It was run without spin.", "outcome": "Each dopant gives 2 free electrons to the host's conduction band, or 3.0×10²¹ cm⁻³.", "undoped_gap_eV": 0.929, "gap_change_eV": -0.408, "conduction_edge": {"shift_eV": -0.575, "weight_kept_percent": 76, "on_the_dopant_percent": 12.0, "split_between": [{"shift_eV": -0.575, "weight_percent": 76}, {"shift_eV": 0.225, "weight_percent": 19}]}, "valence_edge": {"shift_eV": -0.167, "weight_kept_percent": 97, "on_the_dopant_percent": 5.0}, "next_valleys": [{"band": "conduction", "at": "0.33 of the way from Γ to Z", "from_the_edge_when_undoped_eV": 0.156, "change_eV": 0.229}], "free_electrons": {"with_the_dopant": {"fermi_level_above_the_conduction_edge_eV": 0.841, "fermi_level_above_the_valence_edge_eV": 1.362, "optical_mass_in_electron_masses": 0.508, "unscreened_plasma_energy_eV": 2.86}, "undoped_in_a_uniform_background": {"gap_change_eV": -0.006, "fermi_level_above_the_conduction_edge_eV": 0.664, "optical_mass_in_electron_masses": 0.467, "unscreened_plasma_energy_eV": 2.99}, "undoped_with_rigid_bands": {"fermi_level_above_the_conduction_edge_eV": 0.673, "optical_mass_in_electron_masses": 0.469, "optical_mass_by_axis": {"across c": 0.444, "along c": 0.528}, "unscreened_plasma_energy_eV": 2.98, "states_at_the_fermi_level_per_eV_cm3": 9.9e+21}}, "band_at_the_fermi_surface": {"slope_over_the_undoped_band's": 0.92, "at_each_pair_of_k_points": [1.02, 1.01, 0.88, 0.85], "with_only_the_seven_nearest_put_down_to_the_array": 0.87, "with_the_array's_own_slowing": 0.69, "weight_kept_percent": 66, "on_the_dopant_percent": 15.0, "mostly_in_its_shell": "s", "on_the_replaced_atom_when_undoped_percent": 4.3}, "scattering_potential_for_electrons_eV_ang3": 160.0, "notes": ["The dopant's effect on the Fermi level's depth is uncertain. Against the uniform background it's +0.18 eV by the sampled k-points, but +0.24 eV by the two cells' own k-meshes, of a depth of 0.84 eV.", "The mass with the dopant is rough, and may change much with the cell, since the band keeps only 66% of its weight at the sampled k-points."]}, "agreement": "The methods agree on the number of free carriers. At the undoped lattice the gap narrows in HSE06, r²SCAN, TASK and LAK. Against the rigid bands', the optical mass changes by no more than 8% in HSE06, r²SCAN and TASK, and rises in LAK. That difference may be due to the correction for the array, rather than to the functionals."}, "repeat_in_a_second_code": {"method": "This case was drawn to be run in PBEsol in both VASP and Quantum ESPRESSO 7.5 (PseudoDojo's norm-conserving potentials, at 90 Ry), on the same structure and k-points. That tests the programs and potentials, and not the functional or our unfolding, since both take VASP's weights. Nor are these strains predictions, as the atoms aren't at rest in PBEsol.", "gap_change_eV": {"VASP": -0.314, "Quantum ESPRESSO": -0.313, "difference_percent": 0}, "conduction_band's_slope_over_the_undoped_one's": {"VASP": 0.932, "Quantum ESPRESSO": 0.931, "difference_percent": 0}, "scattering_potential_for_electrons_eV_ang3": {"VASP": 147, "Quantum ESPRESSO": 147, "difference_percent": 0}, "linear_strain_over_the_dopants'_density_ang3": {"VASP": 2.46, "Quantum ESPRESSO": 2.56, "difference_percent": 4}}, "run_times": ["PBEsol bands of the doped cell in Quantum ESPRESSO (32 atoms): 213 s on 32 vCPUs (AMD EPYC).", "PBEsol bands of the undoped cell in Quantum ESPRESSO (32 atoms): 373 s on 32 vCPUs (Intel Xeon)."]}